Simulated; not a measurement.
{"formula": "Sr3Ga10GeO20", "space_group": "C2/m", "property": "refractive index and optical absorption", "method": {"name": "r²SCAN by independent particles, moved to HSE06's gap, without excitons, local fields, phonons or spin–orbit coupling", "program": "dft", "known_error": "In our tests on 54 crystals with direct gaps over 1.2 eV, it missed the refractive index measured below the gap by 3% on average, while Abbe numbers were about a quarter too high, and absorption near the edge was often only half the measured."}, "notes": ["The remaining notes are on the crystal's structure and ground state.", "The gap in r²SCAN is typically 20 to 30% too narrow, by our tests."], "values": {"refractive_index_at_long_wavelengths": 1.77, "electronic_permittivity": 3.15, "refractive_index_at_589_nm": 1.8, "refractive_index_at_589_nm_by_polarisation": {"along a": 1.78, "along b": 1.8, "perpendicular to the ab plane": 1.81}, "birefringence_at_long_wavelengths": 0.03, "birefringence_at_589_nm": 0.031, "abbe_number": 44, "onset_of_direct_absorption_at_1_per_μm_eV": 4.73, "onset_above_band_gap_eV": 0.18, "onset_of_direct_absorption_at_10_per_μm_eV": 5.59, "direct_absorption_at_589_nm_per_μm": 0, "efficiency_of_an_ideal_solar_cell_0.5_μm_thick_by_direct_absorption_percent": 0.0}, "structure": {"cell": {"a": 15.546, "b": 11.638, "c": 5.071, "beta": 108.46}, "sites": [["Sr", "2a", 0, 0, 0], ["Sr", "4i", 0.2774, 0, 0.288], ["Ga", "4h", 0, 0.3678, 0.5], ["Ga", "8j", 0.1385, 0.2853, 0.1671], ["Ga", "8j", 0.1427, 0.1357, 0.6555], ["Ge", "2b", 0, 0.5, 0], ["O", "4i", 0.0933, 0, 0.4988], ["O", "4i", 0.4343, 0, 0.6203], ["O", "8j", 0.0723, 0.3854, 0.896], ["O", "8j", 0.0814, 0.2545, 0.431], ["O", "8j", 0.1412, 0.1411, 0.0166], ["O", "8j", 0.2405, 0.3648, 0.3469]], "relaxed_in": "r²SCAN", "starting_structure": "a guess, made by putting other elements into another crystal's structure, and relaxing or resizing it with learned potentials"}, "ground_state": {"method": "r²SCAN", "program": "dft", "energy_above_hull_meV_per_atom": 7, "magnetic_order": "none"}, "notes_on_the_results": {"notes": ["Every transition is moved up by 1.12 eV, which makes the least direct gap 4.58 eV, as in HSE06. The band gap in HSE06 is 4.55 eV, and without phonons nothing is absorbed between the two.", "The transition across r²SCAN's least direct gap, at Γ, is weak: its Kane energy 2|p|²/m is 0.78 eV, as a mean over polarisations. The first transition at that point whose mean Kane energy is 1 eV or more lies 0.12 eV higher.", "Some polarisation reaches 1 per μm at 4.62 eV, and at 4.87 eV all of them do, a spread of 0.25 eV. The first polarisation lies along b and the last at 31° from c, 90° apart.", "The onsets share the error of HSE06's gap. In our tests on crystals other than halides to which it gave 4 to 6 eV, HSE06 missed 14 measured band gaps by 0.4 eV on average, nearly always too narrow, and 28 edges of absorption by as much, either way."]}, "run_times": {"this_property": ["HSE06 single point with band energies (34 atoms, 18 k-points, bands at 5 k-points): 33 s on 16 vCPUs (AMD EPYC).", "r²SCAN single point with independent-particle optics (34 atoms, 40 k-points, 20-point k-mesh for the optics, 258 bands, k·p interpolation between the k-points): 40 s on 16 vCPUs (AMD EPYC).", "r²SCAN single point with independent-particle optics (34 atoms, 40 k-points, 1 k-point for the optics, 67 empty bands): 19 s on 16 vCPUs (AMD EPYC).", "Together these used 25 vCPU-minutes."]}}